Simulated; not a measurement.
{"formula": "K3NdPm2Te6", "space_group": "C2/m", "property": "effective masses", "method": {"name": "r²SCAN+rVV10 without spin–orbit coupling or phonons, as the bare bands' conductivity masses, averaged over each edge's carriers at 300 K", "program": "Our DFT code and BoltzTraP2 26.3.1", "known_error": "We have no test with 4f electrons in the core, and in our tests against HSE06 with spin–orbit coupling, r²SCAN's mean masses were 8% off for the electrons of 12 semiconductors and 13% off for the holes of nine, which were mostly too light."}, "notes": ["A carrier's mass is the harmonic mean over directions.", "The distance to the next band is the least at one k-point, among the states within 0.1 eV of the edge.", "Spin–orbit coupling on its heavy atoms can change the masses markedly.", "Real 4f levels, which are left out, can lie within the gap, and then take the place of a band edge.", "Spin–orbit coupling splits a degenerate valence top, and can make the holes' density-of-states mass lighter.", "Coordinates of k are in the reciprocal axes of the conventional cell.", "The remaining notes are on the crystal's structure and ground state.", "Nd and Pm are calculated as trivalent, with their 4f electrons held in the core, so those moments and levels are left out. Their PAW files are pslibrary's, regenerated with an added f projector that was set by agreement with VASP.", "The gap in r²SCAN+rVV10 is typically 20 to 30% too narrow, by our tests.", "With spin–orbit coupling a gap in r²SCAN+rVV10 is usually too narrow, so it needn't be nearer the real one than the gap without.", "The ground state's values with spin–orbit coupling are our DFT code's without it, plus the changes that VASP finds in r²SCAN, since our DFT code can't add it with our PAW files that hold 4f electrons in the core."], "caution": "The crystal's structure or ground state is in some doubt; see the notes after the results.", "values": {"electron_mass_mₑ": 0.48, "electron_masses_by_direction_mₑ": {"along b": 0.41, "along a": 0.41, "normal to the ab plane": 0.71}, "electron_density_of_states_mass_mₑ": 1.3, "effective_density_of_conduction_states_at_300_K_per_cm3": 3.7e+19, "conduction_bottom_at": "zone-boundary point k = (0.5, 0.5, −0.5)", "distance_to_the_next_conduction_band_eV": 0.26, "hole_mass_mₑ": 0.54, "hole_masses_by_direction_mₑ": {"along b": 0.39, "along a": 0.39, "normal to the ab plane": 2.0}, "hole_density_of_states_mass_mₑ": 1.0, "effective_density_of_valence_states_at_300_K_per_cm3": 2.6e+19, "valence_top_at": "Γ", "distance_to_the_next_valence_band_eV": 0.0}, "structure": {"cell": {"a": 7.905, "b": 13.693, "c": 8.528, "beta": 108}, "sites": [["K", "2a", 0, 0, 0], ["K", "4g", 0, 0.3338, 0], ["Nd", "2d", 0, 0.5, 0.5], ["Pm", "4h", 0, 0.1667, 0.5], ["Te", "4i", 0.2375, 0, 0.7174], ["Te", "8j", 0.24, 0.3326, 0.7176]], "relaxed_in": "r²SCAN+rVV10", "starting_structure": "a calculated one from the Alexandria database"}, "ground_state": {"method": "r²SCAN+rVV10", "program": "our DFT code", "energy_above_hull_meV_per_atom": 0, "magnetic_order_without_4f_moments": "none"}, "notes_on_the_results": {"notes": ["Two bands meet at the valence top, to within 5 meV.", "The remaining notes are on the crystal's structure and ground state.", "The ground state's band edges weren't searched for again with spin–orbit coupling, so its gap with that may be too wide."]}, "run_times": {"this_property": ["Our DFT code, r²SCAN+rVV10 single point with band energies, 6 runs (12 atoms, 3×3×3 k-mesh): from 18 s (bands at 260 k-points) to 34 s (bands at 281 k-points) on 16 vCPUs (Intel Xeon), summing to 2.6 min.", "BoltzTraP2, band interpolation and Boltzmann transport (12 atoms, 6 bands, 756 irreducible k-points): 26 s on 4 vCPUs (Intel Xeon).", "Together these used 44 vCPU-minutes."]}}